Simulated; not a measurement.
{"formula": "Na4CeNp3Te8", "space_group": "R-3m", "property": "Bader charges", "method": {"name": "r²SCAN+rVV10, with Bader's analysis of the density", "program": "our DFT code", "known_error": "In our tests on over 100 crystals, our DFT code's and VASP's mean charges of an element differed by 0.01 e in the median, and by about 0.3 e at most, in perchlorates, where our DFT code's match a calculation with all the electrons."}, "notes": ["A Bader charge is not an oxidation state: in a salt it's usually smaller, and in an alloy it also counts how the atoms share the space.", "Our own script averages the atoms' charges, and gives any maximum of the density on a bond between two like atoms of a non-metal or metalloid to those atoms.", "The values leave out spin–orbit coupling.", "The remaining notes are on the crystal's structure and ground state.", "r²SCAN leaves the 4f electron of trivalent Ce at the Fermi level, which can make an insulator a metal. A partly filled 4f shell has several states in r²SCAN, and a calculation can end in one that is up to 0.1 eV per atom above the lowest.", "A partly filled 5f shell has several states in r²SCAN, and a calculation can end in one that is up to 0.1 eV per atom above the lowest, with another gap and another ranking of the magnetic orders.", "The ground state's moments on neptunium are the spins alone, without the orbital moments that spin–orbit coupling brings. The real moments on neptunium, and their order, may be quite different, or they may vanish.", "Spin–orbit coupling, which is left out, splits the 5f bands of neptunium, and may change the band gap markedly.", "Beside the open 4f shell of trivalent Ce, Eu or Yb, the gap in r²SCAN+rVV10 usually opens at the 4f levels, and was 4 to 8 times too narrow in our tests on five oxides.", "r²SCAN+rVV10 can choose the wrong magnetic order, or give one to a crystal that really has none."], "caution": "The crystal's structure or ground state is in some doubt; see the notes after the results.", "values": {"mean_charges_e": {"Na": 0.86, "Ce": 1.7, "Np": 1.67, "Te": -1.27}, "mean_basin_volumes_Å3": {"Na": 10.2, "Ce": 22.5, "Np": 23.9, "Te": 48.9}}, "structure": {"cell": {"a": 9.05, "c": 22.244}, "sites": [["Na", "3a", 0, 0, 0], ["Na", "9e", 0.5, 0, 0], ["Ce", "3b", 0, 0, 0.5], ["Np", "9d", 0.5, 0, 0.5], ["Te", "6c", 0, 0, 0.247], ["Te", "18h", 0.1657, 0.8343, 0.0858]], "relaxed_in": "r²SCAN+rVV10", "starting_structure": "a calculated one from the Alexandria database"}, "ground_state": {"method": "r²SCAN+rVV10", "program": "our DFT code", "energy_above_hull_meV_per_atom": 8, "magnetic_order": "ferromagnetic", "kind_of_order_is_decided_in_this_method": false}, "notes_on_the_results": {"notes": ["The remaining notes are on the crystal's structure and ground state.", "The magnetic order is undecided, since the runs disagree on how the lowest states rank.", "The magnetic order is in doubt, since the runs that ranked the orders may have filled the orbitals differently.", "An earlier run with moments ended about 18 meV per atom below the ground state that is given, in a state of the electrons that the final runs didn't find again. So the crystal's energy is probably too high by about that, and the differences between its magnetic orders are in doubt."]}, "run_times": {"this_property": ["Our DFT code, r²SCAN+rVV10 single point with Bader charges (16 atoms, 4×4×4 k-mesh, spin-polarised): 11 min on 16 vCPUs (Intel Xeon)."]}}